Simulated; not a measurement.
{"property": "core-level binding energies and their shifts (XPS)", "surface": "Si(100)-(2×1), with one OH and one H on each dimer, and every OH on the same side of the row", "species": "Zr(NMe2)4 (tetrakis(dimethylamido)zirconium), adsorbed whole. Its Zr is bonded to 1 O of the surface; 1 of its N is bonded to 1 Si of the surface. It accepts 1 hydrogen bond.", "structure_from": "r²SCAN+rVV10 in our DFT code relaxed it, after a search with a learned potential. It's the lowest structure found in which the adsorbate stays whole, but the search also met a lower product of a reaction. In that functional it lies at -1.13 eV from the clean slab and the free adsorbate.", "series": ["Core levels after adsorption of compounds of Zr on Si(100)-(2×1), with one OH and one H on each dimer, and every OH on the same side of the row, changing the ligands", "Core levels after adsorption of the compounds M(NMe2)4 on Si(100)-(2×1), with one OH and one H on each dimer, and every OH on the same side of the row, changing the central atom M", "Core levels after adsorption of Zr(NMe2)4 on the hydroxylated (100) faces of Si and Ge, changing the share of Ge", "Core levels after adsorption of Zr(NMe2)4 on Si(100), changing how the surface is ended"], "slab": "The slab was cut from the bulk crystal, with 7 atomic layers and an H-capped back. The lowest 2 layers and their H are held. The best arrangements from annealing with the learned potential PET-MAD-S were at most 0.01 eV lower in DFT. Here its cell has 56 Si, 48 H, 4 O, Zr, 8 C and 4 N in all, on 1.18 nm², which makes 0.85 of the added species per nm². The clean face is metastable, as a rearranged form of a slab of 84 atoms lies about 0.8 eV lower in r²SCAN+rVV10.", "definition": "A binding energy is the energy that takes one electron out of that atom's core shell, with the other electrons relaxed and the nuclei held, as in the main line of an X-ray photoelectron spectrum (XPS). It counts from the clean face's vacuum level, with the substrate's own lines held where they are on the clean face, as spectra are aligned in practice. A measured spectrum counts from the sample's Fermi level, and so lies several eV lower, so it's the distances between the lines here, the substrate's included, that compare with one. A shift is this line less the other, so that a positive one is a higher binding energy. Its initial-state part is the change in the depth of the shell's Kohn–Sham level without a hole, and its final-state part is the rest, which is negative where the hole is better screened. Satellites, multiplets and vibrations are left out.", "method": "Plane-wave PAW DFT in VASP 6.6.1, in r²SCAN, HSE06 and PBEsol, all on that one structure, with a cutoff of 450 eV, real-space projectors, Gaussian smearing of 0.05 eV, a shifted 2×2 mesh, and the Coulomb kernel cut off across the vacuum. The PAW files are Si_GW, H, O, Zr_sv, C and N_GW. Each energy is the difference of two self-consistent total energies, with and without the hole (ΔSCF). The hole is spherical and has no spin, and the rest of the core is frozen. The runs have no spin. The electron leaves the slab. Our own classical correction turns the thin slab, with a hole in every cell, into a thick solid with one hole. It treats the hole as a charge in a layered dielectric (after Komsa and Pasquarello, Phys. Rev. Lett. 110, 095505, 2013), whose permittivity is the slab's own answer to a field in r²SCAN. With a hole the bands' fillings are held, with few or no empty bands, so VASP's warnings of too few bands and of their order are expected. The energy is minimised until a step gains under 3 meV, or for at most 16 steps (twice, if those still gain over 30), in PBEsol from the ground state's orbitals, and then in each other functional from the last one's. That aims at the state which grows out of the ground state, though where the hole pulls an empty level down, electrons can drift into it. HSE06 took one point of that mesh, plus r²SCAN's change from there to the whole mesh. Charges are Bader's, from critic2, and count the hole's own. They're only a rough guide to a shift, since a hole makes its atom's basin swell, and the border between two atoms of one element moves easily. So a species' gain of Bader electrons overstates what the hole draws from the slab, most of all where its atom is bonded to the surface. A bond here is a distance within about 0.4 Å of the sum of two covalent radii.", "scale": "The calculation gives only differences, so each functional is made to match one measured line of each element, which no shift depends on: Zr 3d5/2 at 178.8 eV from the Fermi level in zirconium (as given by the X-Ray Data Booklet), with HSE06 made to match r²SCAN on ZrCl4 gas instead; N 1s at 405.52 eV in NH3 gas (as given by Jana and Herbert, 2023); C 1s at 290.84 eV in CH4 gas (as given by Wang and Chong, 2025); Si 2p3/2 at 107.1 eV in SiH4 gas (our estimate from the 107.3 eV that Ozaki et al., 2016 give for Si 2p, which we take for the doublet's centre); O 1s at 539.9 eV in H2O gas (as given by Ozaki et al., 2016). ", "known_errors": "Our lab check was on bare and ended faces of Si, Ge, diamond and SiC, small organic molecules on Si and Ge, and bare III–V faces. r²SCAN missed 31 measured shifts between two lines of one element in one sample by 0.12 eV on average, or 25% of their mean size (HSE06 by 0.12 eV and PBEsol by 0.14 eV), and by 0.6 at most, and had the right sign in 24 of the 25 of 0.2 eV or more. It missed 6 distances between lines of unlike elements by 0.17 eV on average, or 0.06% (HSE06 by 0.16 eV and PBEsol by 0.24 eV), and by 0.3 at most. In a change of those from one species or surface to another it missed by 0.23 eV, or 25% of the changes' mean size. That met our own marks. It had no case like this one, with such a species on this sort of substrate, so these values' errors may be larger. A transition metal's own line in a compound is less sure: r²SCAN missed 6 measured shifts of Ti, Cr, Fe and Co between gases by 0.45 eV on average, or 18% (HSE06 by 0.30 eV). The scale of Zr is set in a metallic crystal, and carries over to other materials less well. On such scales r²SCAN's binding energies of gases were off from measurements by -0.1 to +0.1 eV for Sn, -1.2 to -0.3 eV for Ti, -1.1 to -0.3 eV for Cr, +0.3 to +0.4 eV for Fe and +0.2 to +0.9 eV for Co (at most 0.3%), and no other element was tested. A distance between such a line and another element's has that error too, and shifts between like compounds should be surer. On the molecules by which we chose the PAW files, r²SCAN's shifts differed on average from those of all-electron PySCF, whose whole core relaxes, by 0.05 eV for Zr (2%; 4 molecules; 0.05 eV in the final-state part alone), 0.04 eV for N (1%; 8 molecules; 0.02 eV in the final-state part alone), 0.05 eV for C (1%; 10 molecules; 0.03 eV in the final-state part alone), 0.18 eV for Si (7%; 6 molecules; 0.11 eV in the final-state part alone) and 0.03 eV for O (2%; 8 molecules; 0.05 eV in the final-state part alone). In tests on a few insulators and semiconductors, a line moved by 0.03 eV on average and 0.16 at most with the holes twice as far apart, at the same coverage (21 holes, in PBEsol); by 0.03 eV on average and 0.10 at most with a thicker slab (9 holes, in PBEsol); by 0.01 eV on average and 0.08 at most with a finer k-mesh (15 holes, in PBEsol); by 0.03 eV on average and 0.13 at most with a cutoff of 600 eV and exact projectors (9 holes, in r²SCAN). No shift of a surface species from a free molecule was checked against measurements, and such a one also has the error of the face's vacuum level. The lines are for this coverage, and include the field of the species in the other cells. In three PBEsol tests outside metals, a quarter of the coverage moved a line by 0.14 to 0.37 eV, or 14 to 27% of the species' change to the vacuum level. A line also depends on its structure: bonds 0.02 Å shorter moved one molecule's Hf 4f by 0.22 eV.", "substrate": {"about": "Its own lines are of a hole on one atom near the clean slab's middle, which is only 6 Å under its outermost atoms, moved by their initial-state shifts to the mean of that element's atoms there.", "binding_energy_eV": {"Si 2p3/2": {"r²SCAN": 103.57, "HSE06": 103.68, "PBEsol": 103.71}}, "standard_deviation_of_those_atoms'_levels_in_r²SCAN_eV": {"Si": 0.15}, "electronic_permittivity_in_the_slab's_middle_in_r²SCAN": 11.2, "change_of_the_vacuum_level_from_the_clean_face's_in_r²SCAN_eV": -0.72}, "lines": [{"line": "Zr 3d5/2", "atom": "Zr1", "which_is": "Zr in Zr(NMe2)4, bonded to 4 N, and to O of the surface", "atoms_like_it_with_itself": 1, "bond_lengths_ang": {"N": [2.03, 2.08, 2.09, 2.27], "surface O": [2.23]}, "height_over_the_clean_face's_outermost_heavy_atom_ang": 1.7, "doubt": "Its energy was slow to settle, probably as electrons drifted into a level that the hole pulls down. So every functional's value may include some or all of that transfer, and a measured line may be split, or lie higher. ", "binding_energy_eV": {"r²SCAN": 185.32, "HSE06": 185.33, "PBEsol": 184.98}, "shifts": [{"from": "free Zr(NMe2)4's Zr bonded to 4 N", "eV": {"r²SCAN": 0.1, "HSE06": 0.11, "PBEsol": 0.05}, "initial-state_part_in_r²SCAN_eV": 1.32, "final-state_part_in_r²SCAN_eV": -1.22}], "in_r²SCAN": {"bader_charge_without_and_with_the_hole_e": [2.39, 2.29], "species'_gain_of_bader_electrons_with_the_hole": 0.23, "correction_for_the_hole's_images_already_included_eV": 3.25}}, {"line": "N 1s", "atom": "N2", "which_is": "N in Zr(NMe2)4, bonded to 2 C and Zr, and to Si of the surface", "atoms_like_it_with_itself": 1, "bond_lengths_ang": {"C": [1.48, 1.48], "Zr": [2.27], "surface Si": [1.94]}, "height_over_the_clean_face's_outermost_heavy_atom_ang": 0.6, "binding_energy_eV": {"r²SCAN": 403.46, "HSE06": 403.56, "PBEsol": 403.57}, "shifts": [{"from": "free Zr(NMe2)4's N bonded to 2 C and Zr", "eV": {"r²SCAN": 0.62, "HSE06": 0.68, "PBEsol": 0.55}, "initial-state_part_in_r²SCAN_eV": 2.1, "final-state_part_in_r²SCAN_eV": -1.48}], "in_r²SCAN": {"bader_charge_without_and_with_the_hole_e": [-1.44, -1.29], "species'_gain_of_bader_electrons_with_the_hole": 0.2, "correction_for_the_hole's_images_already_included_eV": 3.02}}, {"line": "C 1s", "atom": "C3", "which_is": "C in Zr(NMe2)4, bonded to 3 H and N", "atoms_like_it_with_itself": 8, "bond_lengths_ang": {"H": [1.09, 1.1, 1.1], "N": [1.45]}, "height_over_the_clean_face's_outermost_heavy_atom_ang": 4.2, "binding_energy_eV": {"r²SCAN": 290.62, "HSE06": 290.65, "PBEsol": 290.57}, "shifts": [{"from": "free Zr(NMe2)4's C bonded to 3 H and N (the mean of 8 such atoms, at 290.89 eV in r²SCAN, which lie from 290.81 to 290.98)", "eV": {"r²SCAN": -0.27, "HSE06": -0.27, "PBEsol": -0.3}, "initial-state_part_in_r²SCAN_eV": 0.78, "final-state_part_in_r²SCAN_eV": -1.05}], "in_r²SCAN": {"bader_charge_without_and_with_the_hole_e": [0.43, -0.76], "species'_gain_of_bader_electrons_with_the_hole": 0.15, "range_of_the_like_atoms'_initial-state_shifts_from_this_one_eV": [-0.29, 0.34], "correction_for_the_hole's_images_already_included_eV": 3.56}}, {"line": "N 1s", "atom": "N4", "which_is": "N in Zr(NMe2)4, bonded to 2 C and Zr", "atoms_like_it_with_itself": 3, "bond_lengths_ang": {"C": [1.44, 1.45], "Zr": [2.03]}, "height_over_the_clean_face's_outermost_heavy_atom_ang": 2.0, "binding_energy_eV": {"r²SCAN": 402.47, "HSE06": 402.52, "PBEsol": 402.64}, "shifts": [{"from": "free Zr(NMe2)4's N bonded to 2 C and Zr", "eV": {"r²SCAN": -0.37, "HSE06": -0.36, "PBEsol": -0.38}, "initial-state_part_in_r²SCAN_eV": 0.84, "final-state_part_in_r²SCAN_eV": -1.21}], "in_r²SCAN": {"bader_charge_without_and_with_the_hole_e": [-1.28, -1.21], "species'_gain_of_bader_electrons_with_the_hole": 0.14, "range_of_the_like_atoms'_initial-state_shifts_from_this_one_eV": [-0.04, 0.27], "correction_for_the_hole's_images_already_included_eV": 3.27}}, {"line": "Si 2p3/2", "atom": "Si5", "which_is": "surface Si bonded to O and 3 Si, and to N of the species", "atoms_like_it_with_itself": 1, "bond_lengths_ang": {"O": [1.84], "Si": [2.4, 2.42, 2.58], "species N": [1.94]}, "height_over_the_clean_face's_outermost_heavy_atom_ang": -1.2, "binding_energy_eV": {"r²SCAN": 104.99, "HSE06": 105.15, "PBEsol": 104.97}, "shifts": [{"from": "the substrate's own line", "eV": {"r²SCAN": 1.42, "HSE06": 1.46, "PBEsol": 1.26}, "initial-state_part_in_r²SCAN_eV": 1.18, "final-state_part_in_r²SCAN_eV": 0.24}], "in_r²SCAN": {"bader_charge_without_and_with_the_hole_e": [1.23, 0.15], "correction_for_the_hole's_images_already_included_eV": 2.74}}, {"line": "O 1s", "atom": "O6", "which_is": "surface O bonded to H and Si, and to Zr of the species", "atoms_like_it_with_itself": 1, "bond_lengths_ang": {"H": [0.97], "Si": [1.84], "species Zr": [2.23]}, "height_over_the_clean_face's_outermost_heavy_atom_ang": -0.4, "binding_energy_eV": {"r²SCAN": 536.54, "HSE06": 536.53, "PBEsol": 536.46}, "in_r²SCAN": {"bader_charge_without_and_with_the_hole_e": [-1.45, -0.91], "correction_for_the_hole's_images_already_included_eV": 2.9}}], "agreement_of_the_functionals": {"shifts_whose_sign_they_agree_on": 4, "shifts_whose_sign_they_disagree_on": 0, "other_shifts_within_0.1_eV_of_zero_in_one_or_more": 1, "their_mean_span": "0.09 eV, or 16% of the shifts' mean size"}, "clean_face's_top_atoms'_binding_energies_in_r²SCAN_eV": ["O bonded to H and Si, 0.0 Å deep: 536.60", "Si bonded to O and 3 Si, 1.5 Å deep: 104.55", "Si bonded to H and 3 Si, 1.5 Å deep: 103.77", "Si bonded to 4 Si, 2.8 Å deep: 103.48"], "structure": {"about": "In Å, with z along the outward normal. The atoms with lines are numbered, and the rest of the species and the slab's nearest atoms follow.", "cell_ang": [[10.872, 0.0, 0.0], [0.0, 10.872, 0.0], [0.0, 0.0, 26.0]], "atoms": ["Zr1 0.00 0.00 0.00", "N2 1.62 -1.15 -1.09", "C3 1.31 -1.45 2.47", "N4 -0.41 1.98 0.22", "Si5 1.38 -0.76 -2.98", "O6 0.27 0.47 -2.17", "C 2.90 -0.55 -0.65", "C 1.48 -2.57 -0.70", "H 3.75 -0.90 -1.24", "H 2.85 0.54 -0.76", "H 3.08 -0.78 0.40", "H 1.44 -3.23 -1.56", "H 0.54 -2.73 -0.15", "H 2.31 -2.89 -0.07", "C 1.52 0.90 2.59", "N 0.93 -0.20 1.85", "H 2.62 0.85 2.59", "H 1.23 1.86 2.16", "H 1.21 0.88 3.65", "H 0.88 -2.31 1.96", "H 0.96 -1.49 3.52", "H 2.41 -1.59 2.50", "C 0.21 3.18 -0.27", "C -1.48 2.24 1.16", "H 0.97 2.94 -1.02", "H 0.70 3.75 0.54", "H -0.52 3.85 -0.74", "H -1.91 1.30 1.54", "H -1.13 2.81 2.03", "H -2.30 2.81 0.69", "C -2.82 -0.66 -0.56", "N -1.67 -1.25 0.11", "C -2.10 -2.11 1.20", "H -2.50 0.03 -1.35", "H -3.43 -1.43 -1.04", "H -3.47 -0.10 0.13", "H -1.24 -2.58 1.69", "H -2.66 -1.56 1.96", "H -2.75 -2.92 0.83", "H -0.12 1.18 -2.70", "H -1.55 -2.60 -1.14", "H 6.06 -0.09 -1.90", "H 8.90 2.50 -1.89", "H 3.78 -3.06 -2.07", "H 0.91 -5.60 -1.92", "O 3.76 2.45 -1.78", "Si -0.29 -1.78 -4.37", "Si 2.38 0.90 -4.42", "Si 3.21 -2.54 -3.35", "O -1.79 -3.40 -1.67", "Si 0.50 -5.27 -3.31", "H 4.29 3.18 -1.45", "Si 5.83 0.22 -3.34", "Si 4.16 1.95 -3.32", "Si -1.26 -3.61 -3.23", "Si 8.58 2.91 -3.30", "Si 2.28 -4.34 -4.53", "H -3.96 -5.19 -1.33", "Si 7.69 1.09 -4.50"]}, "run_times": ["the ground state of a slab in VASP, in PBEsol and then r²SCAN, with its answer to a field (121 atoms): 836 s on 16 vCPUs (AMD EPYC).", "the ground state of a slab in VASP, in PBEsol and then r²SCAN and then HSE06 (121 atoms): 1,109 s on 16 vCPUs (AMD EPYC).", "a core hole of a slab in VASP, in PBEsol and then r²SCAN, 6 runs (121 atoms): 266 to 477 s each on 16 vCPUs (AMD EPYC, Intel Xeon).", "a core hole of a slab in VASP, in PBEsol and then r²SCAN and then HSE06, 6 runs (121 atoms): 464 to 527 s each on 16 vCPUs (AMD EPYC, Intel Xeon)."]}